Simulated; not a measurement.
{"material": "amorphous In₄₃Ga₄₀Zn₁₇ oxide", "nominal_atomic_percent": {"Ga": 16.56, "In": 17.81, "O": 58.59, "Zn": 7.04}, "how_its_cells_were_made": "The learned potential PET-MAD-S 1.6 cooled 6 melts of about 99 atoms (starting temperature 3000 to 3500 K) at 67 to 76 K/ps, with its pressure corrected to DFT's, to 45% of their starting temperature, and then to 300 K in a few ps. VASP, in r²SCAN+rVV10 without spin, then relaxed each glass's atoms and volume at 0 K. Springs kept the hot anions from pairing. So fast a quench leaves more disorder than a real glass has, and the composition may really crystallise or unmix.", "cell": "Number 6 of 6. One cell's values scatter about the glass's.", "atoms_in_the_cell": {"Ga": 16, "In": 18, "O": 58, "Zn": 7}, "structure": {"method": "A learned potential's quench, last relaxed in r²SCAN+rVV10 by our DFT code.", "cubic_cell_side_angstrom": 10.83, "positions_angstrom": {"Ga": [[9.82, 9.3, 2.64], [1.86, 5.98, 0.71], [4.56, 4.53, 1.13], [2.77, 0.65, 4.69], [8.12, 10.04, 5.99], [5.96, 6.84, 6.03], [8.43, 9.15, 8.61], [10.53, 10.8, 5.43], [1.0, 3.28, 8.01], [6.17, 7.21, 8.76], [4.3, 1.48, 1.97], [2.44, 1.14, 10.15], [10.42, 2.39, 10.42], [7.55, 4.52, 10.1], [0.35, 10.52, 8.62], [3.93, 6.91, 3.39]], "In": [[5.79, 2.12, 9.84], [9.43, 7.33, 5.25], [9.58, 4.3, 2.01], [1.11, 6.29, 6.8], [8.1, 7.15, 1.48], [5.73, 9.33, 3.52], [0.87, 6.34, 3.56], [9.66, 3.32, 5.02], [5.37, 10.33, 7.07], [8.72, 1.88, 7.7], [3.81, 5.22, 8.67], [5.89, 9.66, 0.03], [7.82, 1.38, 1.87], [0.49, 1.17, 2.4], [2.61, 9.3, 2.01], [3.23, 8.66, 9.36], [6.52, 1.85, 4.77], [3.66, 3.96, 4.29]], "O": [[7.14, 5.64, 8.66], [3.01, 2.34, 5.37], [4.75, 10.21, 9.02], [0.66, 9.73, 1.77], [5.63, 7.25, 4.3], [6.77, 0.7, 0.19], [10.12, 9.15, 9.2], [3.91, 9.16, 0.48], [7.21, 8.37, 9.76], [10.61, 2.73, 6.8], [7.67, 2.91, 9.19], [10.11, 6.1, 7.78], [5.86, 8.22, 7.22], [2.4, 7.12, 2.12], [9.09, 2.71, 0.78], [3.16, 4.9, 10.79], [4.97, 5.71, 2.43], [7.63, 10.7, 7.83], [4.57, 6.95, 9.58], [5.8, 0.82, 2.88], [6.5, 10.3, 5.16], [2.23, 1.93, 8.48], [9.41, 0.3, 2.52], [7.97, 3.48, 6.46], [8.86, 5.55, 0.08], [2.8, 5.79, 4.45], [0.67, 10.29, 6.86], [1.1, 1.74, 0.49], [9.43, 9.48, 4.61], [10.49, 5.36, 5.06], [6.57, 8.65, 1.8], [8.97, 0.92, 5.78], [0.59, 5.22, 1.78], [7.66, 6.16, 5.61], [2.95, 0.55, 2.79], [9.85, 7.43, 3.12], [4.77, 3.33, 8.45], [1.04, 7.06, 10.31], [6.06, 3.92, 0.25], [10.14, 1.15, 9.09], [4.06, 1.46, 0.13], [5.59, 1.6, 6.63], [3.73, 8.79, 3.64], [3.48, 10.37, 5.96], [7.96, 5.43, 2.59], [2.14, 4.65, 7.53], [7.98, 2.66, 3.58], [3.93, 3.23, 2.34], [5.65, 3.83, 4.79], [0.99, 0.42, 4.3], [2.45, 7.74, 7.67], [1.81, 10.26, 9.73], [8.63, 8.49, 6.87], [0.13, 3.89, 9.54], [0.87, 7.74, 5.3], [4.99, 5.54, 6.89], [9.16, 8.77, 0.96], [10.75, 3.01, 3.27]], "Zn": [[6.57, 5.24, 3.81], [10.4, 5.85, 9.65], [3.72, 2.18, 7.19], [8.49, 5.28, 7.19], [2.12, 9.01, 6.24], [0.03, 8.64, 0.08], [6.03, 3.86, 6.9]]}}, "density": {"method": "The volume that VASP's r²SCAN+rVV10 gave after the learned potential's quench.", "known_error": "It was 4% from the measured density (root mean square) in 45 oxide glasses and dense films.", "g_per_cm3": 5.97}, "thermal_conductivity": {"method": "Calculated by the harmonic theory of Allen and Feldman, in r²SCAN+rVV10 without spin, by our plane-wave PAW DFT code. That relaxed the cell's atoms again at its volume, to 0.003 eV/Å, and found its force constants by perturbation theory, at 500 eV and Γ. They were interpolated to 4×4×4 wavevectors, with the long-ranged forces of the Born charges. A mode's diffusivity sums its couplings to the others by the heat flux, and we gave that sum's delta function a Gaussian's standard deviation of 0.99 meV, which is four spacings of the lower half of the modes. The modes have Bose–Einstein statistics, and the structure is frozen at every temperature. Anharmonicity, the long free paths of sound waves, any electrons' heat and a film's interfaces are left out.", "known_error": "It usually reads low, and it failed its check on films. For about 55 bulk oxide glasses at room temperature, it gave a median 0.8 of the measured value, and 0.65 to 1.1 for eight in ten. About a quarter of those were measured as diffusivities, which we multiplied by our own heat capacities. For 19 oxide and nitride films the median was 0.8 too, but that range was 0.5 to 1.6, and it predicted the changes between one laboratory's films no better than assuming none. In–Zn and In–Ga–Zn oxides read 0.45 to 0.75, and no oxide of Hf or Zr could be checked. Other temperatures are nearly unchecked, and the cold values can be much lower still, as Si₃N₄'s was at 100 K.", "at_300_k_w_per_m_k": 0.722, "along_x_y_and_z_at_300_k_w_per_m_k": [0.728, 0.71, 0.728], "by_temperature_w_per_m_k": {"100 K": 0.437, "150 K": 0.556, "200 K": 0.633, "250 K": 0.686, "300 K": 0.722, "400 K": 0.767, "500 K": 0.791, "600 K": 0.806}}, "dielectric_response": {"method": "Perturbation theory in r²SCAN+rVV10 by our DFT code, on a shifted 2×2×2 mesh, with the ions' part from the harmonic modes at Γ. One soft mode can dominate that part in a cell.", "known_error": "These weren't themselves checked against measurements. In 356 oxide cells both constants were a median 2% above those of a method in VASP, whose static constant erred by about 25% against measured oxides. That one was 1.6 to 1.8 times too high for five of nine films with much La or Zr, and only 0.4 to 0.6 of the four highest measured constants, those of Nb₂O₅, SrTa₂O₆, LaLuO₃ and a bismuth borate.", "electronic_dielectric_constant": 4.11, "static_dielectric_constant": 13.8, "mean_born_charges_e": {"Ga": 2.85, "In": 3.23, "O": -2.05, "Zn": 2.18}}, "run_times": ["r²SCAN+rVV10 relaxation, perturbation theory with a field and Allen–Feldman sums in our DFT code (99 atoms): 777 s on 16 vCPUs (AMD EPYC)."]}